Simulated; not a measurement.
{"fragment": "Mo(cyclo[C(CHCH3)CHCHCHCHCH])(PhEt)", "formula": "MoC16H19", "abbreviations": {"PhEt": "ethylbenzene, C8H10"}, "face": "Mo(321)", "about": "Part of a network of reactions for the thermal atomic layer deposition of Mo on itself. The slab was cut from the crystal at rev-vdW-DF2's lattice (a = 3.149 Å), and is 8.2 Å thick, with its lowest 45% of atoms held. It has narrow (110) terraces, between close-packed steps. In rev-vdW-DF2's tests of this slab with Cl, CO and an adatom, a finer k-mesh than the energies' moved an energy of adsorption by up to 0.02 eV (0.9%), a wider cell (where the site was the same) by 0.010 eV (0.5%), and more held layers by 0.007 eV (0.4%), where the percentages are of those energies' mean size.", "method": "Plane-wave PAW DFT. rev-vdW-DF2 made the structures and vibrations, from starts that learned potentials proposed, and r²SCAN+rVV10, optB88-vdW and RPBE are single points on those structures. optB88-vdW is close kin to rev-vdW-DF2, so their agreement shows little, and RPBE has no dispersion, so it binds large fragments too weakly. A star marks what is adsorbed. Each fragment is alone in its cell on a clean face, where a film that grows is crowded and rough. Energies are electronic, with no zero-point energy unless they say so. The slab is Mo99, with its lowest 45 atoms held, in a cell of 1.67 nm² by 25 Å, with a dipole correction. Its k-mesh is 2×2 shifted for structures and 2×2 shifted for energies, which are extrapolated from a Gaussian smearing of 0.2 eV. Each energy had a search for lower electronic states. rev-vdW-DF2's also tested for a magnet, and the other methods have spin only where it found one. Free molecules and solids were relaxed in rev-vdW-DF2 too, in cells and meshes of their own, and each method has one cutoff for them and the slab. Atoms count as bonded within 1.22 times the sum of their covalent radii plus 0.1 Å, and hollows of different stacking aren't told apart. Wavenumbers are with the slab held still, so by the reduced mass the stretch of a bond to one of its atoms is too low, by up to about half where that atom is much the lighter.", "search": "The learned potential PET-MAD relaxed 112 starts, which were made by docking it at random sites. It then tried 96 changes to the lowest. Another learned potential relaxed 144 more starts. DFT relaxed 3 of the proposed structures.", "known_errors": ["Against 9 binding energies of H, O and small molecules on Ru, Rh and Ir, derived from measurements, the mean absolute error was 0.33 eV (29% of the mean size) in rev-vdW-DF2, 0.49 (43%) in r²SCAN+rVV10, 0.33 (29%) in optB88-vdW and 0.29 (25%) in RPBE. In rev-vdW-DF2, all of them were too strong. RPBE's error is mostly that of NH₃ and two alkanes, which it binds too weakly or not at all. In rev-vdW-DF2, 7 differences between them of over 0.2 eV (0.61 on average) were 25% off, and 100% had the right sign. So rev-vdW-DF2 missed our pass mark (0.2 eV and 25%, with differences under 50% off and 85% right in sign). Trends between faces are barely tested. No measured case had a halogen, a precursor or a large ligand, or was on Mo or a compound.", "In all 26 whole reactions that were checked against tabulated enthalpies (of metal halides, carbonyls and RuO₄), all four methods put the way from the gaseous precursor to the film too far uphill, by a mean 1.6 to 1.9 eV a molecule (47% to 57% of the mean size). Their spread doesn't show this error, and how it's shared among the steps is unknown.", "A random 75 early fragments were searched again, about three times as hard and from another seed. In rev-vdW-DF2 that found a state over 0.1 eV lower (3% of a mean formation energy) in 6 of them, by at most 0.8 eV. The larger ones among them had had about 50 to 65 starts on PET-MAD, where later ones have 112."], "first_starts_that_became_something_else_on_PET-MAD": {"Mo([CH3][CH][C]1[CH][CH]2[CH][CH][CH]12)(PhEt)*": 2, "Mo(cyclo[C(CH2CH3)CHCCHCHCH])(cyclo[C(CHCH3)CHCHCHCHCH])* + H*": 2, "Mo(cyclo[CH(CCH2CH3)CHCHCHCH])(cyclo[C(CHCH3)CHCHCHCHCH])*": 1, "MoH(cyclo[C(CHCH3)CCHCHCHCH])(PhEt)*": 1, "others": 9}, "formation_energy_eV": {"reaction": "Mo(solid) + 16 CH4(g) → Mo(cyclo[C(CHCH3)CHCHCHCHCH])(PhEt)* + 22.5 H2(g)", "rev-vdW-DF2": 10.59, "r²SCAN+rVV10": 12.06, "optB88-vdW": 10.81, "RPBE": 16.5, "range": "5.91 eV, 47% of their mean size (1.47 eV without RPBE)", "signs": "agree"}, "in_rev-vdW-DF2": {"bonded": "Mo to 6 Mo; C to 2 Mo (×3); C to 1 Mo (×9)", "bonds_to_the_slab_Å": {"Mo1–Mo(s)": [2.52, 2.53, 2.76, 2.91, 3.08, 3.18], "C9–Mo(s)": [2.35, 2.5], "C10–Mo(s)": [2.23], "C12–Mo(s)": [2.52], "C14–Mo(s)": [2.35], "C16–Mo(s)": [2.23], "C18–Mo(s)": [2.4, 2.51], "C24–Mo(s)": [2.36, 2.53], "C26–Mo(s)": [2.21], "C27–Mo(s)": [2.52], "C31–Mo(s)": [2.54], "C33–Mo(s)": [2.22], "C35–Mo(s)": [2.43]}, "own_bonds_Å": {"C2–C6": 1.52, "C6–H7": 1.14, "C6–C9": 1.52, "C9–C10": 1.45, "C10–C12": 1.43, "C12–C14": 1.44, "Mo1–C16": 2.45, "C14–C16": 1.47, "Mo1–H17": 2.09, "C9–C18": 1.48, "C16–C18": 1.46, "C20–C24": 1.52, "C24–C26": 1.46, "Mo1–C27": 2.57, "C26–C27": 1.44, "Mo1–C29": 2.22, "C27–C29": 1.44, "Mo1–C31": 2.65, "C29–C31": 1.45, "C31–C33": 1.45, "C26–C35": 1.46, "C33–C35": 1.44}, "bader_charge_e": -1.96, "bader_charges_e": {"Mo1": 0.4, "C2": 0.03, "C6": 0.02, "C9": -0.22, "C10": -0.2, "C12": -0.16, "C14": -0.2, "C16": -0.27, "C18": -0.23, "C20": 0.01, "C24": -0.28, "C26": -0.14, "C27": -0.17, "C29": -0.19, "C31": -0.17, "C33": -0.17, "C35": -0.2}, "work_function_eV": {"clean": 4.46, "with_it": 3.52}, "d_band_centre_of_the_bonded_atoms_when_clean_eV": -0.19, "largest_move_of_a_slab_atom_Å": 0.2, "wavenumbers_cm-1": "68 79 87 93 103 112 130 144 166 167 172 194 206 212 234 235 239 265 278 287 294 331 343 379 397 410 470 491 498 514 555 558 563 581 632 656 674 686 714 728 734 746 763 806 812 820 834 849 890 900 906 937 942 956 965 974 1006 1015 1044 1047 1061 1069 1075 1100 1101 1126 1132 1224 1235 1242 1251 1261 1280 1313 1318 1330 1345 1350 1352 1353 1363 1385 1386 1390 1419 1434 1441 1446 1458 2510 2727 2753 2779 2903 2905 2921 2942 2998 3005 3006 3011 3019 3024 3027 3057 3076 3077 3088", "poses_and_their_eV_above_it_on_the_structures_mesh": [["Mo to 6 Mo; C to 2 Mo (×3); C to 1 Mo (×9)", 0.0], ["Mo to 6 Mo; C to 1 Mo (×7); C to 2 Mo (×3); H to 1 Mo; C to 3 Mo", 0.25], ["Mo to 6 Mo; C to 1 Mo (×10); C to 3 Mo; C to 2 Mo (×2)", 0.31]], "structure_Å": "Mo1 0.00 0.00 0.85; C2 -2.15 6.39 3.20; H3 -1.49 6.47 4.07; H4 -1.78 7.07 2.42; H5 -3.15 6.73 3.50; C6 -2.19 4.97 2.67; H7 -3.07 4.89 1.95; H8 -2.49 4.27 3.48; C9 -0.91 4.46 2.03; C10 0.36 5.14 2.24; H11 0.40 6.07 2.80; C12 1.58 4.48 1.90; H13 2.52 4.95 2.20; C14 1.61 3.09 1.50; H15 2.55 2.54 1.63; C16 0.38 2.29 1.62; H17 0.49 1.42 2.31; C18 -0.88 3.01 1.78; H19 -1.68 2.42 2.25; C20 4.50 -1.68 2.51; H21 4.48 -0.57 2.37; H22 5.51 -2.01 2.25; H23 4.35 -1.83 3.59; C24 3.45 -2.42 1.69; H25 3.76 -3.48 1.51; C26 2.05 -2.35 2.11; C27 1.53 -1.10 2.60; H28 2.23 -0.38 3.04; C29 0.12 -0.92 2.86; H30 -0.20 -0.22 3.63; C31 -0.78 -1.97 2.43; H32 -1.83 -1.88 2.70; C33 -0.27 -3.31 2.20; H34 -0.84 -4.19 2.50; C35 1.11 -3.44 1.82; H36 1.54 -4.46 1.78; Mo(s) -0.53 -0.57 -1.55; Mo(s) 1.88 0.81 -1.45; Mo(s) -0.17 2.38 -0.54; Mo(s) -2.56 1.04 -0.73; Mo(s) 2.03 -1.35 0.14; Mo(s) -0.41 -2.77 0.05; Mo(s) 0.21 5.50 0.05; Mo(s) -2.19 4.09 0.09; Mo(s) 2.21 3.82 -0.65; Mo(s) 4.05 -3.02 -0.70"}, "notes_on_the_results": {"doubts": ["It has a ring that lies on the slab, and holds its Mo by only one carbon, so it's well on the way to splitting."]}, "run_times": ["a search for a fragment's poses with the learned potential PET-MAD (135 atoms): 3,515 s on 16 vCPUs (Intel Xeon).", "relaxations with a learned potential, and not DFT (135 atoms): 34 s on one shared H100.", "rev-vdW-DF2 relaxation of a slab, 4 runs (99 to 135 atoms): 82 to 838 s each on 16 vCPUs (AMD EPYC, Intel Xeon).", "rev-vdW-DF2 single point on a slab, with a search for lower electronic states, 3 runs (99 to 135 atoms): 57 to 800 s each on 16 vCPUs (AMD EPYC).", "r²SCAN+rVV10 single point on a slab, with a search for lower electronic states, 2 runs (99 to 135 atoms): 197 to 492 s each on 16 vCPUs (AMD EPYC, Intel Xeon).", "optB88-vdW single point on a slab, with a search for lower electronic states, 2 runs (99 to 135 atoms): 81 to 90 s each on 16 vCPUs (AMD EPYC).", "RPBE single point on a slab, with a search for lower electronic states, 2 runs (99 to 135 atoms): 51 to 98 s each on 16 vCPUs (AMD EPYC, Intel Xeon).", "rev-vdW-DF2 force constants of an adsorbate by finite differences in the DFT code, 6 runs (135 atoms): 1,192 to 3,923 s each on 16 vCPUs (AMD EPYC, Intel Xeon)."]}